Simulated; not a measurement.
{"formula": "WSi2", "space_group": "P6_222", "property": "barrier to an atom's migration", "of": {"atom": "Si", "mechanism": "vacancy", "path": "the easiest"}, "method": {"name": "HSE06 in a supercell, on paths from nudged elastic bands in the learned potential PET-MAD", "program": "The DFT code, with UPET 0.3.1 and ASE 3.30 for the paths", "known_error": "In our tests on 21 barriers of charged defects in insulators, nearly all of them vacancies, HSE06 missed the measured one by 0.16 eV on average and was too low in 17, where r²SCAN missed by 0.13 eV; none of those defects was neutral."}, "notes": ["The barrier is the least energy, above the lowest form of one isolated vacancy, at which the hops that were found join into an endless path. The energy to make the vacancy, its binding to other defects, and zero-point motion are left out.", "The potential's own values and the size corrections come from structures that the learned potential PET-MAD relaxed and DFT didn't. The potential was trained on r²SCAN.", "Each energy has its own size correction, for the strain between the defect and its periodic copies, which the potential finds in a cell of 288 atoms.", "HSE06 samples the supercell's whole zone with a mesh of 8 k-points.", "For such a defect a potential can be much farther from DFT than for a simple ion in a salt.", "Fixed settings of the search for hops, unless a run says otherwise: BFGS relaxes the defect's forms to 0.015 eV/Å or for 150 steps, whichever comes first. A band starts with 5 to 9 images between its ends, and has springs of 1 eV/Å² and the improved tangent. FIRE moves it to 0.3 eV/Å or for 25 steps, and then, with its top image climbing and looser limits for the others, to 0.04 eV/Å or for 80 steps. A band that passes a resting place is split there. A top image that hasn't settled is then moved on its own, by BFGS. A hop is given up if its ends relax to other places, if over 0.12 eV/Å is left on its top image, or if an atom jumps over 2.2 Å between images. In a larger cell BFGS relaxes each form and saddle to 0.01 eV/Å or for 110 steps, with a saddle kept from moving along its band. Any band still running 120 minutes into the search is stopped, and so is any relaxation at 180 minutes.", "Fixed settings of DFT's correction of a hop: it takes up to 10 quasi-Newton steps, which start from the potential's force constants and move no atom over 0.2 Å. They end once the next is predicted to change the energy by under 0.02 eV, or 0.06 after the last that is allowed, and that change is added. A saddle whose first forces reach 0.15 eV/Å (rms) is also tested by a step off it, if any step is left. HSE06 takes its own such steps after the semilocal functional's, from that one's geometry and force constants wherever it has settled the cell.", "The values leave out spin–orbit coupling.", "The remaining notes are on the crystal's structure and ground state.", "A real form can lie above another if it is made at high pressure or temperature. DFT can also misrank two forms, as r²SCAN puts rutile above anatase, and hcp Co above bcc.", "In an intermetallic compound, boride, carbide or silicide of a transition metal, the gap in r²SCAN can be too wide as well as too narrow."], "caution": "Some of these results are doubtful; see the notes after them.", "values": {"barrier_eV": 0.48, "path_crosses_the_crystal": "along a, or along a like direction in a separate row", "hops_calculated_in_DFT": [{"between": "two Si sites", "length_Å": 2.67, "direction": "along ⟨1 −1 0⟩", "saddle_above_the_lowest_form_eV": 0.48}], "neighbours_of_the_moving_atom": {"at_the_limiting_saddle": "2 Si at 2.39 Å and 3 W at 2.41 to 2.54 Å", "nearest_other_atom_there": "W at 2.99 Å", "nearest_Si_there_had_they_not_moved": "2.36 Å", "nearest_Si_when_it_is_on_its_lattice_site": "5 at 2.56 to 2.67 Å"}, "size_correction_in_the_barrier_eV": -0.02, "by_the_learned_potential_alone": {"barrier_eV": 0.5, "energies_along_the_limiting_hop_without_size_correction_eV": [0.01, 0.22, 0.45, 0.52, 0.45, 0.22, 0.02], "limiting_hop_bows_by_Å": 0.3}}, "structure": {"cell": {"a": 4.58, "c": 6.609}, "sites": [["W", "3c", 0.5, 0, 0], ["Si", "6i", 0.1636, 0.3272, 0]], "relaxed_in": "r²SCAN", "starting_structure": "a calculated one from the Materials Project"}, "ground_state": {"method": "r²SCAN", "program": "dft", "energy_above_hull_meV_per_atom": 72, "magnetic_order": "none"}, "notes_on_the_results": {"notes": ["The supercell has 72 atoms and repeats every 9.2 Å, with the crystal's lattice held. The supercell is neutral, but its vacancy may pass charge to the crystal's bands, and a real one may be charged. The lattice is r²SCAN's, and HSE06's own could give another barrier.", "For comparison, r²SCAN by the DFT code puts the limiting saddle 0.47 eV above the same form of the vacancy, with the same correction for the cell's size, where HSE06 has 0.48.", "With the vacancy at rest the supercell has an empty level that doesn't lie clearly above the crystal's valence band, so the vacancy itself may be charged. A band's carriers are described poorly by so few k-points, which can shift the barrier.", "The vacancy and the saddle were both started with a spin, and ended with none.", "On the vacancy and the saddle as r²SCAN had relaxed them, HSE06 found forces of 0.02 and 0.04 eV/Å (rms), so small that the gain from relaxing was only estimated.", "HSE06's barrier was sought only for the easiest path. In the semilocal functional, the easiest path takes 0.47 eV, and joining hops into one network in all three directions takes 0.85 eV, by a calculation that rests partly on structures which only the potential relaxed.", "In the supercell the potential has 0.52 eV for the saddle that limits its own easiest path, and on the same structures, with no atom moved, a second potential, PET-OMat, has 0.69 eV.", "The search follows a limited number of forms and hops, and can miss a lower path. Of 5 candidate hops, 3 were followed to a saddle.", "The remaining notes are on the crystal's structure and ground state.", "The crystal lies 72 meV per atom above another structure of this formula, a measured one (COD 1532195) in space group I4/mmm."]}, "run_times": {"this_property": ["HSE06 single point (9 atoms, 100 k-points): 26 s on 16 vCPUs (Intel Xeon).", "r²SCAN single point (9 atoms, 100 k-points): 5 s on 4 vCPUs (AMD EPYC).", "r²SCAN single point, 5 runs (71 atoms, 2×2×2 k-mesh, spin-polarised): 31 to 41 s each on 16 vCPUs (AMD EPYC), summing to 3.0 min.", "The learned potential PET-MAD, relaxations and nudged elastic bands for a vacancy's hops (71 atoms, at least 3 paths, minima and saddles relaxed again with 287 atoms): 2.0 min on 16 vCPUs (AMD EPYC).", "The learned potential PET-MAD, finite-difference Hessian to precondition DFT's steps, 2 runs (71 atoms): 86 to 87 s each on 4 vCPUs (AMD EPYC).", "HSE06 single point, 2 runs (71 atoms, 2×2×2 k-mesh, spin-polarised): 17 to 26 min each on 32 vCPUs (AMD EPYC).", "Together these used 25 vCPU-hours."]}}